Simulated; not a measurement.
{"material": "amorphous Al₆₂Lu₃₈ oxide", "nominal_atomic_percent": {"Al": 24.8, "Lu": 15.2, "O": 60.0}, "how_its_cells_were_made": "The learned potential PET-MAD-S 1.6 cooled 6 melts of about 100 atoms (starting temperature 3500 to 4200 K) at 77 to 93 K/ps, with its pressure corrected to DFT's, to 45% of their starting temperature, and then to 300 K in a few ps. VASP, in r²SCAN+rVV10 without spin, then relaxed each glass's atoms and volume at 0 K. Springs kept the hot anions from pairing. So fast a quench leaves more disorder than a real glass has, and the composition may really crystallise or unmix.", "cell": "Number 1 of 6. One cell's values scatter about the glass's.", "atoms_in_the_cell": {"Al": 25, "Lu": 15, "O": 60}, "structure": {"method": "A learned potential's quench, last relaxed in r²SCAN+rVV10 by our DFT code.", "cubic_cell_side_angstrom": 10.695, "positions_angstrom": {"Al": [[6.87, 7.93, 5.71], [7.28, 8.88, 0.15], [2.63, 9.28, 8.02], [1.31, 4.24, 9.65], [10.5, 10.65, 7.01], [4.77, 0.47, 9.67], [8.99, 4.32, 3.17], [6.6, 0.75, 1.17], [2.58, 1.98, 3.78], [5.08, 2.56, 7.43], [5.31, 8.34, 8.25], [6.48, 3.47, 2.07], [4.14, 7.88, 2.52], [9.52, 8.99, 4.67], [9.16, 2.97, 0.2], [1.07, 6.92, 8.76], [4.24, 5.35, 8.45], [10.11, 1.44, 4.17], [3.19, 5.6, 0.83], [3.82, 7.16, 5.87], [6.74, 9.64, 3.33], [3.86, 2.59, 0.53], [1.33, 8.29, 0.35], [7.85, 4.57, 8.55], [2.53, 4.07, 6.23]], "Lu": [[5.65, 2.1, 4.59], [7.82, 0.86, 9.15], [1.08, 1.0, 9.62], [6.25, 5.98, 10.67], [9.84, 10.27, 1.34], [9.58, 6.34, 0.74], [1.24, 6.96, 2.94], [3.2, 10.6, 1.8], [8.9, 7.8, 8.44], [6.96, 5.04, 5.7], [4.39, 10.19, 5.54], [4.13, 5.22, 3.8], [1.04, 3.53, 1.83], [10.1, 5.9, 5.8], [10.11, 2.88, 7.27]], "O": [[3.79, 3.81, 7.56], [5.14, 9.26, 2.63], [9.8, 0.86, 8.35], [6.35, 3.09, 6.31], [10.63, 8.21, 1.67], [1.22, 10.16, 0.48], [8.75, 9.55, 10.03], [10.46, 5.17, 2.61], [2.12, 8.23, 9.29], [8.55, 3.07, 9.18], [10.59, 7.59, 4.49], [3.37, 3.22, 4.76], [6.21, 0.05, 4.56], [4.44, 6.91, 7.62], [0.89, 2.14, 3.52], [1.39, 10.46, 7.79], [5.57, 6.78, 5.18], [4.83, 0.95, 0.8], [9.49, 9.37, 6.43], [5.77, 1.64, 8.75], [7.93, 6.92, 6.65], [7.97, 1.59, 0.42], [10.44, 1.28, 5.87], [4.2, 5.91, 10.09], [1.65, 6.48, 0.67], [2.5, 5.03, 2.53], [3.33, 7.42, 4.02], [10.52, 4.32, 0.02], [5.99, 9.02, 6.76], [6.47, 7.89, 9.46], [4.66, 6.35, 1.84], [9.84, 10.44, 3.6], [2.72, 8.51, 1.68], [6.43, 1.81, 2.57], [8.71, 4.5, 7.0], [7.77, 8.58, 4.32], [0.77, 4.15, 6.1], [5.25, 3.74, 0.84], [4.4, 1.32, 6.36], [0.96, 2.88, 8.66], [2.58, 3.91, 0.16], [7.62, 7.36, 1.02], [3.24, 0.37, 3.9], [8.48, 5.4, 4.38], [8.11, 4.13, 1.52], [4.22, 9.74, 8.7], [10.67, 7.05, 7.43], [8.99, 2.7, 3.76], [3.07, 8.7, 6.41], [3.06, 5.62, 5.68], [6.02, 4.15, 3.67], [8.34, 5.88, 9.59], [10.52, 1.82, 0.69], [6.32, 10.34, 10.29], [2.92, 2.19, 2.03], [3.2, 1.43, 9.9], [7.54, 10.0, 1.79], [10.53, 7.48, 9.91], [6.09, 4.83, 8.57], [1.98, 5.46, 8.61]]}}, "density": {"method": "The volume that VASP's r²SCAN+rVV10 gave after the learned potential's quench.", "known_error": "It was 4% from the measured density (root mean square) in 45 oxide glasses and dense films.", "g_per_cm3": 5.78}, "thermal_conductivity": {"method": "Calculated by the harmonic theory of Allen and Feldman, in r²SCAN+rVV10 without spin, by our plane-wave PAW DFT code. That relaxed the cell's atoms again at its volume, to 0.003 eV/Å, and found its force constants by perturbation theory, at 500 eV and Γ. They were interpolated to 4×4×4 wavevectors, with the long-ranged forces of the Born charges. A mode's diffusivity sums its couplings to the others by the heat flux, and we gave that sum's delta function a Gaussian's standard deviation of 1.3 meV, which is four spacings of the lower half of the modes. The modes have Bose–Einstein statistics, and the structure is frozen at every temperature. Anharmonicity, the long free paths of sound waves, any electrons' heat and a film's interfaces are left out.", "known_error": "It usually reads low, and it failed its check on films. For about 55 bulk oxide glasses at room temperature, it gave a median 0.8 of the measured value, and 0.65 to 1.1 for eight in ten. About a quarter of those were measured as diffusivities, which we multiplied by our own heat capacities. For 19 oxide and nitride films the median was 0.8 too, but that range was 0.5 to 1.6, and it predicted the changes between one laboratory's films no better than assuming none. In–Zn and In–Ga–Zn oxides read 0.45 to 0.75, and no oxide of Hf or Zr could be checked. Other temperatures are nearly unchecked, and the cold values can be much lower still, as Si₃N₄'s was at 100 K.", "at_300_k_w_per_m_k": 0.819, "along_x_y_and_z_at_300_k_w_per_m_k": [0.807, 0.823, 0.827], "by_temperature_w_per_m_k": {"100 K": 0.326, "150 K": 0.5, "200 K": 0.639, "250 K": 0.743, "300 K": 0.819, "400 K": 0.918, "500 K": 0.974, "600 K": 1.01}}, "dielectric_response": {"method": "Perturbation theory in r²SCAN+rVV10 by our DFT code, on a shifted 2×2×2 mesh, with the ions' part from the harmonic modes at Γ. One soft mode can dominate that part in a cell.", "known_error": "These weren't themselves checked against measurements. In 356 oxide cells both constants were a median 2% above those of a method in VASP, whose static constant erred by about 25% against measured oxides. That one was 1.6 to 1.8 times too high for five of nine films with much La or Zr, and only 0.4 to 0.6 of the four highest measured constants, those of Nb₂O₅, SrTa₂O₆, LaLuO₃ and a bismuth borate.", "electronic_dielectric_constant": 3.21, "static_dielectric_constant": 10.8, "mean_born_charges_e": {"Al": 2.73, "Lu": 3.46, "O": -2.0}}, "run_times": ["r²SCAN+rVV10 relaxation, perturbation theory with a field and Allen–Feldman sums in our DFT code (100 atoms): 657 s on 16 vCPUs (AMD EPYC)."]}